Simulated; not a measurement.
{"title": "Oxidant's insertion, on α-cristobalite SiO₂(101) with 4.9 single silanols per nm²: first SiH₃Me binds at O–H and loses H as H₂; and in this step O₃ enters the grafted atom's bond to Me", "sort": "oxidant's insertion", "process": "Steps of this sort occur in a co-reactant's half-cycle of atomic layer deposition. These molecules and this surface are one of many combinations that were calculated for comparison, and need not be a working process.", "equation": "O–SiH₂Me* + O₃ → O–SiH₂(OOOMe)*", "notation": "A star marks what is bound to the surface. The atoms before a grafted atom count the surface's hydrogens that its ligands have taken, and it may be bonded to more. Me is methyl.", "surface": "α-cristobalite SiO₂(101) with 4.9 single silanols per nm², carrying the product of O–H* + SiH₃Me → O–SiH₂Me* + H₂. Its Si atom is bonded to one O of the face's own", "molecules": ["SiH₃Me, methylsilane", "O₃, ozone"], "series": [{"series": "on α-cristobalite SiO₂(101) with 4.9 single silanols per nm²: first a precursor of Si binds at O–H and loses H as H₂; and in this step O₃ enters the grafted atom's bond to Me", "what_changes": "the rest of the precursor", "here": "SiH₃Me"}, {"series": "on α-cristobalite SiO₂(101) with 4.9 single silanols per nm²: first SiH₃Me binds at O–H and loses H as H₂; and in this step O₃ enters the grafted atom's bond to L", "what_changes": "which ligand L reacts", "here": "Me"}], "method": {"slab": "The slab was cut from the bulk crystal, with two sheets of tetrahedra. Its lowest layers are held at the bulk's places, and their cut bonds are capped with H. Its top was annealed with the learned potential PET-MAD-S 1.6, and r²SCAN+rVV10 then chose among several forms. The cell has r²SCAN+rVV10's own lattice constants. For this record DFT relaxed all but the 40 held atoms of the slab's 118 (Si₃₃CH₂₀O₆₄), in a periodic cell of 12.86 by 12.86 Å at 99° (1.63 nm²) that is 25 Å high.", "dft": "Plane-wave PAW DFT in our DFT code, with a cutoff of 540 eV (around which the plane waves fade out), the Γ point alone, Gaussian smearing of 0.01 eV and a dipole correction. Each gas is one molecule in a box, at the same cutoff. Structures were converged on r²SCAN+rVV10's own forces, to 0.03 eV/Å unless a doubt says otherwise, by our optimiser, in which a learned potential only chooses the next point. Each energy is then a single point with a search for lower electronic states, magnetic ones included. The values in HSE06-D3(BJ), rev-vdW-DF2, RPBE and ωB97M-V are such single points on r²SCAN+rVV10's structures, and not those methods' own minima or saddles. RPBE has no dispersion term, so can put a state that dispersion binds, as it does a large adsorbed molecule, far too high.", "search": "Paths were searched with the potential PET-MAD (PET-MAD-S 1.6, learned from r²SCAN without spin), with D3(BJ) added. From 1 choice of reacting atoms it relaxed 199 poses with the bonds half made, tried to climb from 11 of them to saddles, and drove the bonds from 20 other starts, and found 3 paths, repeats included. A second learned potential made 120 further searches for saddles and relaxed 200 poses of the adsorbed gas. The path that is given began as the second potential's proposal. 4 of the lowest paths were then tried in DFT. The record gives one that runs downhill from the gas if there is one, and otherwise the lowest, preferring those without side reactions. Each saddle has a negative curvature in DFT, and was followed down on both sides. A lower path, or another reaction altogether, may exist. Any barrier between the gas and the path's start wasn't searched for in DFT.", "clusters": "A value “on a cluster” is the slab's in ωB97M-V, plus the named method's less ωB97M-V's on CH6O4Si, which is cut from each structure around the reacting atoms, with H on its 1 cut bonds. A gas is its own cluster. Those runs are our DFT code's, all-electron and scalar-relativistic, with the functionals in x2c-TZVPPall with added diffuse functions, and with no counterpoise correction. CCSD(T) is on restricted Hartree–Fock orbitals, with a frozen core and frozen natural orbitals, in x2c-TZVPPall, and MP2 adds the step to x2c-QZVPPall with diffuse functions, without extrapolating. Whatever the cluster leaves out, such as most of a molecule's binding by dispersion, stays the hybrid's.", "zero_point_terms": "They are harmonic, from the vibrations of 11 atoms at and around the reacting bonds, with all the others held. Each is for r²SCAN+rVV10's own states, and needn't suit a method whose value is between others."}, "known_errors": ["This sort of step hasn't been checked against measurements. Where 17 of our saddles' energies from the gas were set against experiments, mostly for small molecules on silicon and metals, r²SCAN+rVV10 was off by 0.38 eV on average (70% of their mean size), and too low in 16. On the same structures the error was 0.30 eV (55%) in rev-vdW-DF2, 0.28 eV (51%) in RPBE.", "In 97 random steps of this kind, searched with one potential, a second search with twice the tries found a path more than 0.1 eV lower, or one with no barrier, in 16, where barriers averaged 0.9 eV. Three slower ones hadn't ended, and neither search can find a mechanism that wasn't among its routes.", "On our structures, mostly of non-metals, VASP's single points repeated 133 of r²SCAN+rVV10's barriers to 0.008 eV on average (1% of their mean size), and 159 reaction energies to 0.012 eV (1%). A finer k-mesh moved such values by under 0.01 eV on average (under 1%), and by 0.17 eV at most.", "Energies are electronic ones, extrapolated to no smearing, with no zero-point, thermal or entropy terms and no spin–orbit coupling. They hold for this slab and coverage, and the slab's size wasn't varied for this case."], "doubts": ["Ozone is partly a diradical, which one determinant describes poorly, so its barriers are less sure than the others'.", "Some of these results are doubtful; see the notes after them."], "reacting_bonds": {"site_and_mechanism": "with an end oxygen going to each atom", "bonds_to_form": ["Si112–O119", "C115–O121"], "bonds_to_break": ["Si112–C115"]}, "outcome": "One saddle was found on the path.", "values": [{"quantity": "barrier", "definition": "The energy of the saddle less that of the adsorbed complex. The path itself starts 0.19 eV above the latter, and no barrier between those two was calculated.", "eV": {"r²SCAN+rVV10": 0.71, "CCSD(T) on a cluster": null, "HSE06-D3(BJ)": 1.04, "rev-vdW-DF2": 0.74, "RPBE": 0.78, "ωB97M-V": 1.25}, "agreement": "The slab's 4 methods with dispersion span 0.54 eV, or 76% of r²SCAN+rVV10's value.", "zero_point_term_to_add_eV": {"r²SCAN+rVV10": -0.03}}, {"quantity": "saddle's energy from the gas", "definition": "The energy of the saddle less that of the reactants apart. It's negative where the saddle lies below the gas's level.", "eV": {"r²SCAN+rVV10": 0.38, "CCSD(T) on a cluster": null, "HSE06-D3(BJ)": 0.82, "rev-vdW-DF2": 0.49, "RPBE": 0.92, "ωB97M-V": 0.96}, "agreement": "The slab's 4 methods with dispersion agree on the sign, and span 0.58 eV, or 153% of r²SCAN+rVV10's value. RPBE, without dispersion, has the same sign as r²SCAN+rVV10.", "zero_point_term_to_add_eV": {"r²SCAN+rVV10": 0.0}}, {"quantity": "reverse barrier", "definition": "The energy of the saddle less that of the path's end.", "eV": {"r²SCAN+rVV10": 3.43, "CCSD(T) on a cluster": null, "HSE06-D3(BJ)": 3.79, "rev-vdW-DF2": 3.24, "RPBE": 3.02, "ωB97M-V": 4.23}, "agreement": "The slab's 4 methods with dispersion span 0.99 eV, or 29% of r²SCAN+rVV10's value.", "zero_point_term_to_add_eV": {"r²SCAN+rVV10": -0.17}}, {"quantity": "largest rise", "definition": "Each method's own largest rise from one state to a later one, between the reactants and the products, among the states that it calculated. In r²SCAN+rVV10 it's from the adsorbed complex to the saddle.", "eV": {"r²SCAN+rVV10": 0.71, "CCSD(T) on a cluster": null, "HSE06-D3(BJ)": 1.04, "rev-vdW-DF2": 0.74, "RPBE": 0.92, "ωB97M-V": 1.25}, "agreement": "The slab's 4 methods with dispersion span 0.54 eV, or 76% of r²SCAN+rVV10's value.", "zero_point_term_to_add_eV": {"r²SCAN+rVV10": -0.03}}, {"quantity": "adsorption energy", "definition": "The energy of the adsorbed complex less that of the reactants apart. It's negative where the gas binds, before it reacts. Only places near the reacting sites were searched.", "eV": {"r²SCAN+rVV10": -0.33, "CCSD(T) on a cluster": null, "HSE06-D3(BJ)": -0.22, "rev-vdW-DF2": -0.25, "RPBE": 0.15, "ωB97M-V": -0.29}, "agreement": "The slab's 4 methods with dispersion agree on the sign, and span 0.11 eV, or 33% of r²SCAN+rVV10's value. RPBE, without dispersion, has the opposite sign to r²SCAN+rVV10.", "zero_point_term_to_add_eV": {"r²SCAN+rVV10": 0.03}}, {"quantity": "reaction energy", "definition": "The energy of the path's end less that of the reactants apart. It's negative where the step releases energy. The product is the minimum in which this path ends, and may not be the lowest.", "eV": {"r²SCAN+rVV10": -3.05, "CCSD(T) on a cluster": null, "HSE06-D3(BJ)": -2.97, "rev-vdW-DF2": -2.75, "RPBE": -2.09, "ωB97M-V": -3.27}, "agreement": "The slab's 4 methods with dispersion agree on the sign, and span 0.52 eV, or 17% of r²SCAN+rVV10's value. RPBE, without dispersion, has the same sign as r²SCAN+rVV10.", "zero_point_term_to_add_eV": {"r²SCAN+rVV10": 0.18}}], "rate_constants": {"about": "log₁₀ of rates in s⁻¹ over one saddle at one site, by harmonic transition-state theory. Each takes its method's energies, and r²SCAN+rVV10's quantum vibrations of the atoms that the zero-point terms cover, with those under 50 cm⁻¹ raised to that. The spread is that of the methods with dispersion. It isn't the whole error, since tunnelling, other paths, anharmonic motion and the other atoms' entropy are left out. None is given where a barrier is too low for the theory, or from a molecule that the method binds by under 3kT. They haven't been checked against measurements, and aren't rates of growth or etching.", "tables": [{"of": "From the gas over the saddle. It's for a free site and an ideal gas at 1 Torr, and holds while adsorbed molecules mostly desorb again. None is given where they would mostly fill the site.", "rates": [{"celsius": 100, "log10_per_second": {"r²SCAN+rVV10": -4.3, "HSE06-D3(BJ)": -10.2, "rev-vdW-DF2": -5.8, "RPBE": -11.6, "ωB97M-V": -12.1}, "spread_in_decades": 7.8}, {"celsius": 200, "log10_per_second": {"r²SCAN+rVV10": -3.0, "HSE06-D3(BJ)": -7.7, "rev-vdW-DF2": -4.2, "RPBE": -8.9, "ωB97M-V": -9.2}, "spread_in_decades": 6.2}, {"celsius": 300, "log10_per_second": {"r²SCAN+rVV10": -2.2, "HSE06-D3(BJ)": -6.1, "rev-vdW-DF2": -3.2, "RPBE": -7.0, "ωB97M-V": -7.3}, "spread_in_decades": 5.1}, {"celsius": 400, "log10_per_second": {"r²SCAN+rVV10": -1.6, "HSE06-D3(BJ)": -4.9, "rev-vdW-DF2": -2.4, "RPBE": -5.7, "ωB97M-V": -5.9}, "spread_in_decades": 4.3}]}, {"of": "From the adsorbed complex over the saddle. The molecule can desorb instead, so this doesn't rank gases by how readily they react.", "rates": [{"celsius": 100, "log10_per_second": {"r²SCAN+rVV10": 2.1, "HSE06-D3(BJ)": -2.4, "rev-vdW-DF2": 1.7, "RPBE": null, "ωB97M-V": -5.2}, "spread_in_decades": 7.3}, {"celsius": 200, "log10_per_second": {"r²SCAN+rVV10": 4.0, "HSE06-D3(BJ)": 0.6, "rev-vdW-DF2": 3.8, "RPBE": null, "ωB97M-V": -1.7}, "spread_in_decades": 5.7}, {"celsius": 300, "log10_per_second": {"r²SCAN+rVV10": 5.3, "HSE06-D3(BJ)": 2.5, "rev-vdW-DF2": 5.1, "RPBE": null, "ωB97M-V": 0.6}, "spread_in_decades": 4.7}, {"celsius": 400, "log10_per_second": {"r²SCAN+rVV10": 6.3, "HSE06-D3(BJ)": 3.8, "rev-vdW-DF2": 6.1, "RPBE": null, "ωB97M-V": 2.2}, "spread_in_decades": 4.1}]}, {"of": "Backwards from the path's end over the saddle.", "rates": [{"celsius": 100, "log10_per_second": {"r²SCAN+rVV10": -30.6, "HSE06-D3(BJ)": -35.5, "rev-vdW-DF2": -28.1, "RPBE": -25.0, "ωB97M-V": -41.4}, "spread_in_decades": 13.3}, {"celsius": 200, "log10_per_second": {"r²SCAN+rVV10": -21.1, "HSE06-D3(BJ)": -25.0, "rev-vdW-DF2": -19.1, "RPBE": -16.7, "ωB97M-V": -29.6}, "spread_in_decades": 10.5}, {"celsius": 300, "log10_per_second": {"r²SCAN+rVV10": -14.9, "HSE06-D3(BJ)": -18.1, "rev-vdW-DF2": -13.3, "RPBE": -11.3, "ωB97M-V": -21.9}, "spread_in_decades": 8.6}, {"celsius": 400, "log10_per_second": {"r²SCAN+rVV10": -10.5, "HSE06-D3(BJ)": -13.2, "rev-vdW-DF2": -9.1, "RPBE": -7.5, "ωB97M-V": -16.5}, "spread_in_decades": 7.4}]}]}, "notes": ["A separate search over sites and conformers found no product of this equation alone that lies more than 0.05 eV below this path's.", "CCSD(T) on a cluster gave no energy for the arriving gas, the saddle and the adsorbed complex. A closed shell or a doublet on the cluster can't stand for the slab's spin."], "states": {"about": "All of these are r²SCAN+rVV10's, unless a key names another method. An atom's number is its place in the cell, and a bonded neighbour is any atom within about 1.3 times the sum of the covalent radii, which at a saddle can be a mere contact. Energies count from the surface before the step, with any arriving gas far away. An imaginary wavenumber is from DFT's curvature along a direction that the optimiser's model gave, so its size is a lower limit. Stiff vibrations are the harmonic ones above 1300 cm⁻¹, of the atoms around the reacting bonds alone. Atoms' moments are Hirshfeld's. A slab's gap and edges are those of the whole thin slab at its k-points, surface states and underside included, so they aren't the material's own. Where a molecule has no bound empty level, its LUMO is a state of its box. The dipole is the whole cell's, and is positive where its positive end is on top.", "in_order": [{"state": "the surface before the step", "is": "a minimum", "lengths_Å": {"Si112–C115": 1.85}, "stiff_vibrations_per_cm": [1446, 1448, 2210, 2218, 3025, 3099, 3110], "bonded_neighbours_Å": {"Si112": "H114 1.48, H113 1.48, O98 1.65, C115 1.85", "C115": "H116 1.09, H118 1.09, H117 1.09, Si112 1.85"}, "bader_charges_e": {"Si112": 2.98, "C115": -0.78}, "gap_eV": {"r²SCAN+rVV10": 6.44, "HSE06-D3(BJ)": 7.32}, "band_edges_from_the_vacuum_eV": {"r²SCAN+rVV10": {"highest_filled": -7.9, "lowest_empty": -1.45}, "HSE06-D3(BJ)": {"highest_filled": -8.58, "lowest_empty": -1.26}}, "dipole_e_Å": 0.02}, {"state": "the arriving gas", "is": "a molecule of O₃", "bonded_neighbours_Å": {"O119": "O120 1.27", "O121": "O120 1.27"}, "bader_charges_e": {"O119": -0.1, "O121": -0.1}, "moments_muB": {"molecule": 0.0, "O119": 0.34, "O121": -0.34}, "homo_lumo_gap_eV": {"r²SCAN+rVV10": 2.37, "HSE06-D3(BJ)": 4.42}}, {"state": "the adsorbed complex", "is": "a minimum off the path, the lowest that was found with the gas whole, which may lie at another site", "energy_eV": -0.33, "lengths_Å": {"O121–H111": 2.23, "O121–Si82": 3.27}, "stiff_vibrations_per_cm": [1441, 1443, 2208, 2215, 3018, 3100, 3107], "bonded_neighbours_Å": {"Si82": "O80 1.62, O86 1.62, O58 1.62, O105 1.63", "H111": "O107 0.96", "O121": "O120 1.27"}, "bader_charges_e": {"Si82": 3.35, "H111": 0.62, "O121": -0.14, "sum over the atoms from the gas": -0.02}, "moments_muB": {"cell": 0.0, "O119": 0.29, "O121": -0.28}, "gap_eV": {"r²SCAN+rVV10": 1.75, "HSE06-D3(BJ)": 3.42}, "dipole_e_Å": 0.1}, {"state": "the path's start", "is": "a minimum", "energy_eV": -0.14, "lengths_Å": {"Si112–O119": 3.14, "C115–O121": 3.45, "Si112–C115": 1.85}}, {"state": "the saddle", "is": "a saddle", "energy_eV": 0.38, "lengths_Å": {"Si112–O119": 1.8, "C115–O121": 3.09, "Si112–C115": 2.1}, "angles_deg": {"C115–Si112–O119": 79, "Si112–C115–O121": 67}, "imaginary_wavenumber_per_cm": 214, "stiff_vibrations_per_cm": [1321, 1384, 1443, 2180, 2200, 3046, 3173, 3230], "bonded_neighbours_Å": {"Si112": "H113 1.48, H114 1.48, O98 1.68, O119 1.80, C115 2.10", "C115": "H118 1.08, H117 1.09, H116 1.09, Si112 2.10", "O119": "O120 1.53, Si112 1.80", "O121": "O120 1.23"}, "bader_charges_e": {"Si112": 2.98, "C115": -0.41, "O119": -0.62, "O121": -0.09, "sum over the atoms from the gas": -0.59}, "moments_muB": {"cell": 0.0, "O121": -0.53, "O119": 0.34, "O120": -0.34, "C115": 0.33}, "gap_eV": {"r²SCAN+rVV10": 1.76, "HSE06-D3(BJ)": 2.89}, "dipole_e_Å": 0.0}, {"state": "the path's end", "is": "a minimum", "energy_eV": -3.05, "lengths_Å": {"Si112–O119": 1.68, "C115–O121": 1.43, "Si112–C115": 4.22}, "stiff_vibrations_per_cm": [1437, 1454, 1498, 2254, 2268, 3030, 3125, 3132], "bonded_neighbours_Å": {"Si112": "H114 1.47, H113 1.48, O98 1.62, O119 1.68", "C115": "H117 1.09, H118 1.09, H116 1.09, O121 1.43", "O119": "O120 1.46, Si112 1.68", "O121": "O120 1.42, C115 1.43"}, "bader_charges_e": {"Si112": 3.08, "C115": 0.49, "O119": -0.84, "O121": -0.56, "sum over the atoms from the gas": -1.46}, "gap_eV": {"r²SCAN+rVV10": 5.18, "HSE06-D3(BJ)": 6.96}, "dipole_e_Å": 0.06}]}, "structures": {"about": "Positions in Å of the reacting groups and the atoms that hold them, with the vacuum along +z. The slab is periodic in its plane, so two bonded atoms may be printed a cell apart. The minima and saddles are r²SCAN+rVV10's.", "the path's start": "O98 1.31 11.28 13.80; Si112 0.97 11.31 15.41; H113 1.53 12.61 15.88; H114 1.71 10.22 16.09; C115 -0.85 11.20 15.67; H116 -1.37 12.05 15.23; H117 -1.24 10.29 15.20; H118 -1.10 11.16 16.73; O119 1.07 12.28 18.39; O120 0.87 13.53 18.37; O121 0.05 13.97 17.51", "the saddle": "O98 1.29 11.34 13.77; Si112 1.41 11.25 15.44; H113 1.94 12.61 15.67; H114 2.29 10.06 15.58; C115 -0.66 10.95 15.52; H116 -0.97 11.81 14.92; H117 -0.71 10.01 14.98; H118 -1.13 10.90 16.49; O119 1.16 10.95 17.20; O120 0.55 12.05 18.07; O121 0.33 13.12 17.48", "the path's end": "O98 1.33 11.28 13.83; Si112 1.78 11.32 15.38; H113 2.43 12.62 15.65; H114 2.59 10.14 15.76; C115 -2.39 11.58 15.95; H116 -3.14 11.53 15.16; H117 -2.08 10.57 16.22; H118 -2.76 12.13 16.81; O119 0.46 11.17 16.40; O120 -0.27 12.43 16.31; O121 -1.30 12.28 15.34"}, "notes_on_the_results": {"doubts": ["Another proposed path, which might be lower, came to nothing in DFT. The path has a hump, at which no saddle was found."]}, "run_times": ["search for the lowest product with the learned potential PET-MAD and D3(BJ), 2 runs (120 to 121 atoms): 580 to 905 s each on 16 vCPUs (AMD EPYC).", "first guesses at the step's saddles with the learned potential PET-MAD and D3(BJ), 2 runs (120 to 121 atoms): 392 to 454 s each on 16 vCPUs (AMD EPYC).", "relaxations with a learned potential, and not DFT, 3 runs (118 to 121 atoms): 25 to 32 s each on one shared H100.", "checks of the proposed structures with the learned potential PET-MAD and D3(BJ), 3 runs (120 to 121 atoms): 39 to 177 s each on 8 vCPUs (AMD EPYC).", "r²SCAN+rVV10 relaxation in our DFT code, with the learned potential PET-MAD choosing the steps, 14 runs (112 to 121 atoms): 32 to 474 s each on 16 vCPUs (AMD EPYC, Intel Xeon).", "r²SCAN+rVV10 single point in our DFT code, with a search for lower electronic states, 17 runs (112 to 121 atoms): 43 to 254 s each on 16 vCPUs (AMD EPYC, Intel Xeon, Intel Xeon 6975P-C).", "r²SCAN+rVV10 relaxation of a molecule in our DFT code, with the learned potential PET-MAD choosing the steps, 3 runs (3 to 8 atoms): 18 to 55 s each on 8 vCPUs (AMD EPYC, Intel Xeon).", "r²SCAN+rVV10 single point of a molecule in our DFT code, with a search for lower electronic states, 3 runs (3 to 8 atoms): 30 to 55 s each on 8 vCPUs (AMD EPYC, AMD EPYC 9755).", "search for the step's paths with the learned potential PET-MAD and D3(BJ) (121 atoms): 8,836 s on 16 vCPUs (AMD EPYC).", "searches for saddles and their ends with a learned potential, and not DFT, 3 runs (121 atoms): 11 to 224 s each on one shared H100.", "turning groups about their bonds, with no energies: 3 s on 4 vCPUs (AMD EPYC).", "r²SCAN+rVV10 search for saddles and their ends in our DFT code, with the learned potential PET-MAD choosing the steps (121 atoms): 37,634 s on 16 vCPUs (Intel Xeon).", "rev-vdW-DF2 single point of a molecule in our DFT code, with a search for lower electronic states (3 atoms): 19 s on 8 vCPUs (AMD EPYC).", "RPBE single point of a molecule in our DFT code, with a search for lower electronic states (3 atoms): 10 s on 8 vCPUs (AMD EPYC).", "HSE06-D3(BJ) single point of a molecule in our DFT code, with a search for lower electronic states (3 atoms): 12 s on 8 vCPUs (AMD EPYC).", "ωB97M-V single point of a molecule in our DFT code, with a search for lower electronic states (3 atoms): 31 s on 8 vCPUs (AMD EPYC).", "rev-vdW-DF2 single point in our DFT code, with a search for lower electronic states (118 atoms): 81 s on 16 vCPUs (Intel Xeon).", "RPBE single point in our DFT code, with a search for lower electronic states (118 atoms): 36 s on 16 vCPUs (AMD EPYC).", "HSE06-D3(BJ) single point in our DFT code, with a search for lower electronic states (118 atoms): 14 s on one H100.", "ωB97M-V single point in our DFT code, with a search for lower electronic states (118 atoms): 25 s on one H100.", "rev-vdW-DF2 single points on 3 structures in our DFT code, with a search for lower electronic states (121 atoms): 336 s on 16 vCPUs (Intel Xeon).", "RPBE single points on 3 structures in our DFT code, with a search for lower electronic states (121 atoms): 303 s on 16 vCPUs (Intel Xeon 6975P-C).", "HSE06-D3(BJ) single points on 3 structures in our DFT code, with a search for lower electronic states (121 atoms): 70 s on one H100.", "ωB97M-V single points on 3 structures in our DFT code, with a search for lower electronic states (121 atoms): 82 s on one H100.", "r²SCAN+rVV10 force constants by finite differences in our DFT code, 4 runs (118 to 121 atoms): 496 to 2,225 s each on 16 vCPUs (AMD EPYC, Intel Xeon).", "r²SCAN+rVV10 force constants by finite differences in our DFT code (3 atoms): 103 s on 8 vCPUs (AMD EPYC).", "single points of a molecule or a capped cluster in HSE06-D3(BJ), ωB97M-V, r²SCAN+rVV10, in a triple-zeta basis, in our DFT code, 2 runs (9 to 12 atoms): 5 to 7 s each on 8 vCPUs (AMD EPYC).", "CCSD(T) of a molecule or a capped cluster in a triple-zeta basis, with MP2 in a quadruple-zeta one, in our DFT code (9 atoms): 11 s on 8 vCPUs (AMD EPYC).", "CCSD(T) of a molecule or a capped cluster in a triple-zeta basis, with MP2 in a quadruple-zeta one, in our DFT code (12 atoms): 26 s on 16 vCPUs (AMD EPYC 9755)."]}